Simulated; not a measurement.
{"formula": "Sc5Pt9Si7", "space_group": "P-6", "property": "orbital make-up of the electronic states", "method": {"name": "r²SCAN, with Löwdin's projections of the states", "program": "our DFT code", "known_error": "In our tests on 61 crystals, our DFT code and VASP agreed within 0.05 eV on a centre and 1 point on a share nine times in ten, but another choice of orbitals often changes a share by 10 to 60% of itself, and typically moves a centre by 0.1 eV, or by 0.3 for an early metal's d and 0.7 for a metal's p."}, "notes": ["Our DFT code projects the states on free atoms' orbitals, made orthogonal by Löwdin's method, and our own script averages over energy, so counts and shares are approximate.", "A shell's centre is the mean energy of the middle 80% of its filled states, over all its element's atoms, and its marks are the means around their 10% and 90% points. Its count includes its share of the bonds, so a formally empty shell has one too.", "Energies are from the Fermi level, and states are counted down to −12 eV, or −17 for Sc 3d and Si 3p. A shell may have gaps between its marks, so its centre is a mean and needn't be a level. Weight in a distant band can pull a mark far out, and the centre too.", "Densities of states are of both spins, and are converged to about 5%, except beside narrow peaks and in dips. Those at the Fermi level are averaged over about 0.1 eV, so beside a steep edge they take in its tail.", "The rest of the states lies in shells that aren't named, such as most elements' outer s, or in no orbital, as between the atoms. Most metals' empty p shells aren't projected on, so their neighbours' counts and shares take in part of that weight.", "The d shell of Sc is wide enough to take in part of the neighbours' states, so its weight in the filled states and at the Fermi level can be too high.", "These states are calculated without spin–orbit coupling, which would split Pt 5d."], "values": {"filled_shells": {"Sc 3d": {"electrons_per_atom": 1.9, "centre_eV": -2.51, "lower_mark_eV": -7.0, "upper_mark_eV": -0.5}, "Pt 5d": {"electrons_per_atom": 9.0, "centre_eV": -4.42, "lower_mark_eV": -6.6, "upper_mark_eV": -2.2}, "Si 3p": {"electrons_per_atom": 3.0, "centre_eV": -4.29, "lower_mark_eV": -7.1, "upper_mark_eV": -0.9}}, "states_at_the_fermi_level_per_eV_per_atom": 0.16, "mean_states_per_eV_per_atom_in_ranges_from_the_fermi_level": {"−1.5 to 0 eV": 0.43, "−0.3 to 0 eV": 0.24, "0 to 0.3 eV": 0.14, "0 to 1.5 eV": 0.41}, "shares_at_the_fermi_level_percent": {"Sc 3d": 39, "Si 3p": 28, "Pt 5d": 21, "the rest": 11}, "states_at_the_fermi_level_per_eV_per_atom_of_its_element": {"Sc 3d": 0.27, "Pt 5d": 0.08, "Si 3p": 0.14}}, "structure": {"cell": {"a": 9.96, "c": 3.898}, "sites": [["Sc", "1a", 0, 0, 0], ["Sc", "1d", "1/3", "2/3", 0.5], ["Sc", "3j", 0.4366, 0.2082, 0], ["Pt", "3j", 0.1168, 0.7309, 0], ["Pt", "3k", 0.0171, 0.2497, 0.5], ["Pt", "3k", 0.505, 0.4564, 0.5], ["Si", "1f", "2/3", "1/3", 0.5], ["Si", "3j", 0.0932, 0.4772, 0], ["Si", "3k", 0.2387, 0.221, 0.5]], "relaxed_in": "r²SCAN", "starting_structure": "a calculated one from the Materials Project"}, "ground_state": {"method": "r²SCAN", "program": "our DFT code", "energy_above_hull_meV_per_atom": 0, "magnetic_order": "none"}, "notes_on_the_results": {"notes": ["Within 1.5 eV of the Fermi level the density of states, per eV and atom and averaged over about 0.1 eV, is highest (0.67) at +1.20 eV. Within 1.5 eV of the Fermi level it is lowest (0.12) at +0.30 eV."]}, "run_times": {"this_property": ["Our DFT code, r²SCAN single point with density of states (21 atoms, 144 k-points, 1,088-point k-mesh for the density of states): 55 s on 16 vCPUs (AMD EPYC)."]}}